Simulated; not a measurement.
{"formula": "ScNiPt2", "space_group": "P4/mmm", "property": "magnetic moments under pressure", "method": {"name": "r²SCAN, from cells of slightly less and more volume with the shape and atoms relaxed, at 0 K", "program": "dft", "known_error": "In our tests of r²SCAN on three strongly magnetic metals, the net moment's fall with pressure was within 12% of the measured one in two of them, but three times too small in YFe₂, and in 29 crystals whose d ln m/d ln V was 1 or more, another meta-GGA found no magnetic order in half, and typically differed by a factor of two in the rest."}, "notes": ["The values leave out spin–orbit coupling.", "The remaining notes are on the crystal's structure and ground state.", "r²SCAN can give a metal moments that are too large, or that the real one lacks, and can choose the wrong order."], "values": {"log_moment_slope_with_log_volume": 1.17, "hydrostatic_bulk_modulus_GPa": 197}, "structure": {"cell": {"a": 3.937, "c": 3.805}, "sites": [["Sc", "1a", 0, 0, 0], ["Ni", "1c", 0.5, 0.5, 0], ["Pt", "2e", 0, 0.5, 0.5]], "relaxed_in": "r²SCAN", "starting_structure": "a calculated one from the Alexandria database"}, "ground_state": {"method": "r²SCAN", "program": "dft", "energy_above_hull_meV_per_atom": 0, "magnetic_order": "ferromagnetic"}, "notes_on_the_results": {"notes": ["With 2% less and more volume (steps of 0.02 in ln V), and the shape and atoms relaxed, in the same magnetic order, the pressure changes by +4.13 and −3.75 GPa, which is a bulk modulus of 197 GPa. Each 1% of volume changes a by 0.34% and c by 0.32%.", "The integral of the spin density's size, which is 0.27 μB per atom, changes by −2.40% when squeezed and by +2.29% when stretched, so d ln m/d ln V is 1.17. The net moment changes by −0.008 and +0.006 μB per formula unit."]}, "run_times": {"this_property": ["r²SCAN relaxation in a fixed cell, 5 runs (4 atoms, 3,528 k-points, spin-polarised, 1 step): 12 to 16 s each on 16 vCPUs (AMD EPYC), summing to 67 s."]}}